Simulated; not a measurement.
{"formula": "Zn2SnSiN4", "space_group": "Pmn2_1", "property": "large polarons", "method": {"name": "r²SCAN, by Fröhlich's model and Feynman's solution of it, from the band masses, the Born charges and the vibrations at Γ", "program": "dft", "known_error": "In our tests on six simple semiconductors and halides, the electrons' coupling lay within 20% of the value that follows from measurements in five (listed by Devreese, arXiv:cond-mat/0004497) and was half of it in CuCl (whose measured phonon we took from memory), and holes, edges of d or f bands and compounds of Pb, Bi or Po weren't tested."}, "notes": ["Spin–orbit coupling is left out. Where an edge is made of the levels of Sn, other than s levels, it can change that carrier's mass severalfold, and the other values change with the mass.", "Masses are in electron masses, at the polar phonons' energy from each band edge, and α is the Fröhlich coupling. The model leaves out short-range forces, which can trap a carrier whatever its α.", "The remaining notes are on the crystal's structure and ground state.", "The gap in r²SCAN is typically 20 to 30% too narrow, by our tests."], "caution": "Some of these results are doubtful; see the notes after them.", "values": {"electron_frohlich_coupling": 0.517, "electron_polaron_binding_meV": 42, "electron_polaron_mass_m_e": 0.25, "hole_frohlich_coupling": 1.42, "hole_polaron_binding_meV": 117, "hole_polaron_mass_m_e": 1.9, "mean_longitudinal_polar_phonon_meV": 81}, "structure": {"cell": {"a": 6.348, "b": 5.623, "c": 5.256}, "sites": [["Zn", "4b", 0.2486, 0.1654, 0], ["Sn", "2a", 0, 0.347, 0.5001], ["Si", "2a", 0, 0.6733, 0.0013], ["N", "2a", 0, 0.3771, 0.8934], ["N", "2a", 0, 0.6765, 0.3331], ["N", "4b", 0.2246, 0.8224, 0.8881]], "relaxed_in": "r²SCAN", "starting_structure": "a calculated one from the Alexandria database"}, "ground_state": {"method": "r²SCAN", "program": "dft", "energy_above_hull_meV_per_atom": 21, "magnetic_order": "none"}, "notes_on_the_results": {"notes": ["ε∞ is 5.61 and ε₀ is 10.5, and 1/ε∞ − 1/ε₀, as a mean over directions, is 0.0826. The longitudinal polar modes that screen most lie between 48 and 110 meV.", "Electrons, at Γ: the conductivity mass is 0.23, and α uses ⟨√m⟩² = 0.23. Summed over the polar modes, α is 0.52, and with a mean phonon of 81 meV the length √(ħ/2mω) is 14.4 Å. The polaron is bound by 42.2 meV, and its mass is 0.25.", "Holes, at Γ: the conductivity mass is 1.2, and α uses ⟨√m⟩² = 1.7. Summed over the polar modes, α is 1.42, and with a mean phonon of 81 meV the length √(ħ/2mω) is 5.3 Å. That is only a few atomic spacings, so the model's values are rough. The polaron is bound by 117 meV, and its mass is 1.9. With the band's anisotropy, the coupling is taken to add to the polaron's mass as α = 2.17 would in a round band. By direction and band, the masses run from about 0.45 to 6.6 or more, so one mass stands for them only roughly."]}, "run_times": {"this_property": ["r²SCAN DFPT Γ-point phonons, permittivity and Born charges with their ground state (16 atoms, 96 k-points, further k-points of its own for the field's response): 69 s on 16 vCPUs (AMD EPYC).", "r²SCAN single point with band energies (16 atoms, 48 k-points, bands at 56 k-points): 24 s on 4 vCPUs (AMD EPYC).", "Together these used 20 vCPU-minutes."]}}